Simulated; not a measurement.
{"formula": "Gd3Ga2", "space_group": "I4/mcm", "property": "magnetic ground state among collinear orders", "method": {"name": "r²SCAN", "program": "dft", "known_error": "On compounds whose moments are Gd's in our tests, it told rightly whether a magnet has a net moment or is an antiferromagnet in 74 of 88, and gave a net moment to 14 of the 68 antiferromagnets. Its competing phases and elements may have used any of our builds. Put on one zero, their energies agreed within 0.13 meV per atom in nine of ten, but about one magnetic run in fifty ended in another state."}, "notes": ["The moments are spins alone, and a site's is that within a sphere whose radius is about 0.4 of its atom's shortest bond.", "A label such as Gd1 counts that element's sites, in the structure's order.", "A real form can lie above another if it is made at high pressure or temperature. DFT can also misrank two forms, as r²SCAN puts rutile above anatase, and hcp Co above bcc.", "r²SCAN can choose the wrong magnetic order in a metal."], "caution": "Some of these results are doubtful; see the notes after them.", "structure": {"cell": {"a": 11.737, "c": 15.039}, "sites": [["Gd", "8g", 0, 0.5, 0.1494], ["Gd", "8h", 0.1652, 0.6652, 0], ["Gd", "32m", 0.0686, 0.202, 0.1346], ["Ga", "4a", 0, 0, 0.25], ["Ga", "4c", 0, 0, 0], ["Ga", "8h", 0.3852, 0.8852, 0], ["Ga", "16l", 0.1784, 0.6784, 0.2021]], "relaxed_in": "r²SCAN", "starting_structure": "a calculated one from the Open Quantum Materials Database"}, "values": {"magnetic_order": "antiferromagnetic", "kind_of_order_is_decided_in_this_method": true, "net_moment_μB_per_formula_unit": 0.0, "site_moments_μB": {"Gd1": [7.17, -7.17], "Gd2": [7.29, -7.29], "Gd3": [7.19, -7.19], "Ga2": [0.22, -0.22], "Ga3": [0.12, -0.12], "Ga4": [0.03, -0.03]}, "list_of_orders": [{"order": "the ground state's order (spins opposed in all of the Gd1–Gd1 pairs at 3.06 Å, none of the Gd1–Gd2 pairs at 3.55 Å and none of the Gd1–Gd3 pairs at 3.58 Å)", "energy_meV_per_magnetic_atom": -19.2}, {"order": "spins opposed in none of the Gd1–Gd1 pairs at 3.06 Å, none of the Gd1–Gd2 pairs at 3.55 Å and half of the Gd1–Gd3 pairs at 3.58 Å", "energy_meV_per_magnetic_atom": -9.8}, {"order": "spins opposed in none of the Gd1–Gd1 pairs at 3.06 Å, half of the Gd1–Gd2 pairs at 3.55 Å and half of the Gd1–Gd3 pairs at 3.58 Å", "energy_meV_per_magnetic_atom": -9.1}, {"order": "parallel spins", "energy_meV_per_magnetic_atom": 0}]}, "ground_state": {"method": "r²SCAN", "program": "dft", "energy_above_hull_meV_per_atom": 14}, "notes_on_the_results": {"notes": ["By their coarse meshes of k-points, the list's energies can be several meV off.", "The crystal lies 14 meV per atom above another structure of this formula, one built by analogy with a form of Ce₃Ga₂, in space group P4_2/mnm.", "Spins are opposed in all of the Gd1–Gd1 pairs at 3.02 Å and in none of the Gd3–Gd3 pairs at 3.54 Å. The spins form (001) layers 2.1 to 3.2 Å apart, three up and three down.", "This is the lowest state found from 82 collinear starts. The list's distances and energies, per Gd, are from rougher runs with fewer k-points, on the structure relaxed from parallel spins. With the two compared states relaxed and with the full k-points, this state lies 20 meV per Gd below parallel spins. The list leaves out further states, from −7.3 up."]}}